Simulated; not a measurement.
{"material": "amorphous SiO₂/largely crystalline HfO₂ with an oxide layer of 75% Ge and 25% Po", "family": "dipole layers between amorphous silica and largely crystalline hafnia", "design": {"dopant": "Po", "codopant": "Ge", "share": 75}, "added_cations_1e14_per_cm2": {"Ge": 5.44, "Po": 1.81}, "method": "Learned potentials made this structure. NEP89 quenched the two films, and PET-MAD relaxed them, and then, with every mass set to 25 u, melted the middle of the stack at 5000 K, held it at 3200 K for 4.5 ps, cooled it to 1400 K in 9 ps and then to 100 K, and relaxed it. r²SCAN at 500 eV (PAW, Γ point, dipole correction) then relaxed it for up to 12 steps, towards 0.12 eV/Å. Atoms tagged 0 stayed where the potentials put them, and those tagged 2 moved as one body. The undoped stacks' and crystalline oxides' values were calculated beforehand in the DFT code, with the same PAW files. A threshold shift is the vacuum step of a blank, which is the same stack with a layer of HfO₂, less this stack's.", "check_against_measurements": "This method missed its check: for six elements, differences between mean shifts were 0.32 V off, where 0.25 was allowed and predicting no change gives 0.44. That supports a large change's direction, and not its size. The other quantities are unchecked. No measured shift was compared for Ge. No measured shift was compared for Po.", "limits": "There is no silicon channel, gate metal or fixed charge, and the layer was put at the interface by hand. The potentials have no explicit long-range electrostatics. PET-MAD's energies favour large dipoles more than r²SCAN's do, so it probably exaggerates differences between layers. The slab's free faces can set its gap. The melt's height is fixed by an assumed volume for each oxide, which the added thickness mostly repeats.", "note": "This is one small glass. Its step scatters from glass to glass by 0.6 to 1.2 V, depending on the layer, so only the mean of many is a prediction. A state's shares are as the DFT code divides it among the atoms, and another division would give other shares.", "zero_of_the_shifts": "The blank only adds HfO₂ to HfO₂, which should shift nothing, yet its vacuum step lies 0.26 ± 0.05 V from that of the stack with no layer, for an unknown cause. So the zero of these shifts is unsure by about that much, and those from the blank were mostly more negative than the measured ones.", "threshold_shift_of_all_cells_V": {"mean": -0.609, "standard_error": 0.074, "cells": 126, "mean_from_the_stack_with_no_layer": -0.348}, "r2SCAN": {"vacuum_step_hafnia_less_silica_eV": -1.087, "slab_gap_eV": 2.849, "highest_filled_state_shares": {"O": 0.95, "Si": 0.0, "Hf": 0.05, "Po": 0.0, "Ge": 0.0}, "lowest_empty_state_shares": {"O": 0.44, "Si": 0.01, "Hf": 0.03, "Po": 0.46, "Ge": 0.06}, "threshold_shift_V": -0.836, "largest_force_left_eV_per_angstrom": 0.103, "dopants": {"Ge": {"effective_coordination_number": 4.13, "oxygen_bond_angstrom": 1.761, "share_of_its_oxygens_on_Si": 0.1, "share_of_its_oxygens_on_Hf": 0.65}, "Po": {"effective_coordination_number": 3.42, "oxygen_bond_angstrom": 2.051, "share_of_its_oxygens_on_Si": 0.14, "share_of_its_oxygens_on_Hf": 0.71}}, "Si_O_Si_bridges": 46, "oxygens_on_one_Si": 4, "O_O_bonds": 0}, "structure_from_the_learned_potentials": {"cell_angstrom": [10.5, 10.5, 29.0], "elements": "O O O O O Si O Si O O O O Si O Si O Si O Si O O O O Si O Si Si Si O Si O O O Si O Si Si O Si Si O O Si O O Si O Si O O O O O O O Si Si O O O O Si O O O O O O Si O O Si O O O O Hf O Hf Hf Hf Hf O O O O O O O Hf O O O O O O Hf O Hf Hf O O O O O O Hf O O O O Hf O Hf O O O Hf O Hf O O O O Hf O O O O O Hf Hf Hf O O Hf Hf O O Hf O Hf Hf Hf O O O Po O Ge O Ge O O Ge O O O O O Ge Po O Ge O Ge O O", "tags": "111010001010100110011111111010010001111111010010001100111010000001000010112111222221212221211121221211112122112121212222221122122212111112112112111111111111111111111111", "positions_angstrom": [[4.228, 1.617, 10.451], [2.655, 7.707, 9.796], [5.83, 5.796, 11.356], [7.817, 4.798, 7.892], [10.468, 4.216, 12.015], [1.522, 1.25, 6.141], [5.402, 3.393, 7.635], [4.64, 0.647, 6.272], [6.054, 10.375, 12.717], [2.52, 8.545, 5.321], [4.141, 4.601, 9.688], [1.077, 5.396, 6.621], [4.506, 0.404, 9.386], [9.558, 6.74, 7.853], [8.636, 4.002, 6.735], [9.63, 0.936, 9.403], [3.06, 7.649, 11.376], [3.071, 0.876, 6.027], [10.462, 2.067, 8.494], [2.275, 3.145, 11.523], [1.908, 8.4, 12.216], [7.582, 6.755, 9.633], [2.74, 0.966, 15.787], [9.753, 5.514, 11.379], [0.22, 1.536, 11.721], [0.297, 8.223, 12.153], [5.756, 9.274, 11.561], [1.106, 8.886, 6.038], [8.325, 5.911, 12.056], [4.436, 5.568, 5.64], [0.708, 10.421, 5.578], [0.617, 3.022, 9.624], [4.964, 9.688, 5.638], [10.241, 6.297, 6.433], [1.336, 2.779, 5.535], [7.401, 0.71, 13.093], [4.438, 5.015, 11.232], [8.204, 0.882, 11.679], [3.635, 2.347, 11.78], [9.651, 0.529, 11.012], [3.292, 6.067, 11.73], [9.483, 5.005, 9.872], [2.011, 4.146, 6.168], [10.088, 9.497, 11.389], [1.316, 8.785, 7.665], [4.153, 4.334, 8.119], [4.602, 3.634, 12.099], [5.995, 3.208, 6.11], [0.04, 7.7, 5.655], [4.352, 5.691, 7.26], [0.098, 6.879, 11.249], [4.366, 6.404, 15.357], [7.597, 3.036, 6.004], [9.241, 5.176, 5.766], [3.046, 10.195, 9.245], [0.722, 2.999, 11.227], [7.16, 6.667, 11.198], [9.753, 3.099, 7.476], [6.962, 8.196, 11.664], [5.626, 4.54, 5.245], [3.855, 8.33, 7.56], [4.02, 8.399, 5.93], [4.667, 7.1, 5.194], [5.421, 1.825, 5.506], [1.115, 1.322, 7.686], [5.638, 9.973, 10.094], [2.792, 3.655, 7.521], [5.012, 0.698, 7.856], [2.661, 8.774, 8.582], [3.067, 4.83, 5.126], [3.303, 1.291, 13.014], [8.626, 5.834, 8.821], [5.767, 3.024, 20.001], [5.628, 5.49, 20.19], [2.214, 2.074, 23.873], [9.399, 8.337, 20.321], [4.185, 9.327, 19.728], [5.848, 8.32, 19.862], [7.464, 8.471, 23.446], [2.213, 5.885, 22.351], [0.464, 8.472, 23.449], [0.464, 3.221, 23.448], [7.464, 6.998, 22.058], [9.491, 1.393, 16.207], [0.463, 9.723, 21.864], [4.43, 9.237, 15.412], [0.465, 1.75, 22.058], [5.715, 7.326, 23.872], [0.464, 4.473, 21.866], [0.134, 7.231, 15.484], [9.212, 9.765, 23.82], [0.741, 10.457, 14.186], [2.001, 3.332, 16.626], [2.392, 8.413, 19.93], [9.213, 2.074, 23.872], [9.002, 3.084, 19.899], [3.965, 8.471, 23.449], [7.463, 1.749, 22.058], [5.769, 1.543, 18.621], [5.713, 5.885, 22.35], [8.992, 6.212, 16.003], [0.198, 2.859, 18.158], [3.44, 5.258, 17.933], [1.066, 5.232, 15.012], [2.214, 7.325, 23.874], [0.463, 8.074, 18.416], [5.713, 0.636, 22.348], [9.214, 7.324, 23.874], [5.621, 0.35, 20.231], [9.291, 0.36, 20.186], [3.962, 4.471, 21.867], [0.626, 9.634, 19.777], [7.463, 9.722, 21.862], [2.227, 6.907, 18.536], [3.962, 9.721, 21.865], [2.063, 3.177, 19.89], [2.211, 9.766, 23.822], [2.213, 0.636, 22.349], [0.464, 6.999, 22.059], [9.214, 0.636, 22.347], [5.714, 2.075, 23.873], [5.713, 4.517, 23.824], [7.464, 0.127, 18.357], [9.083, 5.64, 20.195], [7.464, 3.221, 23.449], [3.964, 1.749, 22.059], [2.323, 5.683, 20.218], [3.963, 6.998, 22.062], [7.462, 4.472, 21.865], [2.211, 4.516, 23.825], [7.268, 4.302, 19.628], [9.214, 5.885, 22.35], [7.565, 9.251, 19.812], [4.121, 0.101, 18.016], [5.672, 1.272, 16.313], [2.083, 1.828, 18.437], [3.973, 4.276, 19.721], [9.213, 4.514, 23.822], [2.277, 0.486, 20.117], [9.114, 1.486, 18.464], [5.714, 9.767, 23.822], [0.256, 4.148, 19.788], [2.983, 5.114, 15.973], [3.964, 3.22, 23.45], [3.984, 7.952, 17.934], [4.484, 3.687, 15.275], [6.89, 2.138, 13.742], [0.153, 3.52, 15.81], [7.371, 2.668, 17.986], [4.747, 7.76, 16.338], [6.501, 7.771, 16.33], [9.687, 7.009, 19.142], [4.382, 8.477, 11.788], [0.519, 0.408, 18.236], [7.604, 6.62, 16.992], [10.326, 7.814, 13.636], [8.203, 7.595, 18.344], [4.005, 2.618, 18.343], [1.03, 2.652, 14.169], [8.348, 10.418, 14.132], [4.227, 0.214, 16.249], [6.345, 3.094, 15.516], [9.893, 8.99, 16.076], [1.977, 1.188, 14.18], [7.053, 5.16, 17.73], [9.746, 10.458, 15.196], [1.943, 6.956, 16.46], [0.3, 5.671, 18.436]]}, "structure_after_r2SCAN": {"cell_angstrom": [10.5, 10.5, 29.0], "elements": "O O O O O Si O Si O O O O Si O Si O Si O Si O O O O Si O Si Si Si O Si O O O Si O Si Si O Si Si O O Si O O Si O Si O O O O O O O Si Si O O O O Si O O O O O O Si O O Si O O O O Hf O Hf Hf Hf Hf O O O O O O O Hf O O O O O O Hf O Hf Hf O O O O O O Hf O O O O Hf O Hf O O O Hf O Hf O O O O Hf O O O O O Hf Hf Hf O O Hf Hf O O Hf O Hf Hf Hf O O O Po O Ge O Ge O O Ge O O O O O Ge Po O Ge O Ge O O", "tags": "111010001010100110011111111010010001111111010010001100111010000001000010112111222221212221211121221211112122112121212222221122122212111112112112111111111111111111111111", "positions_angstrom": [[4.276, 1.655, 10.385], [2.682, 7.692, 9.78], [5.861, 5.816, 11.356], [7.817, 4.798, 7.892], [10.508, 4.257, 12.005], [1.522, 1.25, 6.141], [5.402, 3.393, 7.635], [4.64, 0.647, 6.272], [6.085, 10.419, 12.686], [2.52, 8.545, 5.321], [4.149, 4.634, 9.68], [1.077, 5.396, 6.621], [4.519, 0.399, 9.374], [9.558, 6.74, 7.853], [8.636, 4.002, 6.735], [9.625, 0.934, 9.344], [3.095, 7.666, 11.356], [3.071, 0.876, 6.027], [10.462, 2.067, 8.494], [2.292, 3.12, 11.46], [1.931, 8.436, 12.154], [7.602, 6.769, 9.64], [2.9, 1.152, 15.703], [9.774, 5.543, 11.364], [0.164, 1.572, 11.697], [0.322, 8.278, 12.06], [5.78, 9.296, 11.558], [1.106, 8.886, 6.038], [8.353, 5.933, 12.065], [4.436, 5.568, 5.64], [0.708, 10.421, 5.578], [0.602, 3.035, 9.615], [4.964, 9.688, 5.638], [10.241, 6.297, 6.433], [1.336, 2.779, 5.535], [7.428, 0.796, 12.971], [4.464, 5.048, 11.216], [8.169, 0.876, 11.523], [3.681, 2.371, 11.712], [9.643, 0.549, 10.939], [3.322, 6.091, 11.736], [9.473, 5.004, 9.876], [2.011, 4.146, 6.168], [10.122, 9.531, 11.281], [1.316, 8.785, 7.665], [4.153, 4.334, 8.119], [4.618, 3.661, 12.057], [5.995, 3.208, 6.11], [0.04, 7.7, 5.655], [4.352, 5.691, 7.26], [0.107, 6.91, 11.198], [4.657, 6.641, 15.086], [7.597, 3.036, 6.004], [9.241, 5.176, 5.766], [3.053, 10.191, 9.257], [0.727, 3.014, 11.216], [7.186, 6.692, 11.205], [9.753, 3.099, 7.476], [6.984, 8.218, 11.668], [5.626, 4.54, 5.245], [3.855, 8.33, 7.56], [4.02, 8.399, 5.93], [4.667, 7.1, 5.194], [5.421, 1.825, 5.506], [1.115, 1.322, 7.686], [5.645, 9.967, 10.08], [2.792, 3.655, 7.521], [5.012, 0.698, 7.856], [2.661, 8.774, 8.582], [3.067, 4.83, 5.126], [3.404, 1.313, 12.941], [8.626, 5.834, 8.821], [6.029, 3.304, 19.722], [5.882, 5.776, 19.894], [2.488, 2.372, 23.576], [9.692, 8.624, 20.039], [4.477, 9.586, 19.478], [6.139, 8.59, 19.611], [7.737, 8.77, 23.149], [2.486, 6.183, 22.054], [0.737, 8.771, 23.152], [0.737, 3.519, 23.151], [7.738, 7.296, 21.761], [9.636, 1.65, 15.978], [0.736, 10.021, 21.567], [4.634, 9.486, 15.156], [0.738, 2.048, 21.761], [5.988, 7.625, 23.575], [0.738, 4.771, 21.568], [0.352, 7.498, 15.376], [9.485, 10.064, 23.522], [0.865, 10.572, 14.118], [2.251, 3.605, 16.355], [2.654, 8.707, 19.635], [9.486, 2.372, 23.575], [9.256, 3.379, 19.603], [4.238, 8.769, 23.152], [7.736, 2.047, 21.761], [6.023, 1.822, 18.347], [5.986, 6.183, 22.053], [9.246, 6.407, 15.851], [0.42, 3.17, 17.832], [3.692, 5.531, 17.64], [1.265, 5.506, 14.795], [2.487, 7.623, 23.577], [0.738, 8.362, 18.101], [5.986, 0.934, 22.051], [9.487, 7.623, 23.576], [5.897, 0.625, 19.948], [9.56, 0.644, 19.885], [4.235, 4.769, 21.57], [0.902, 9.935, 19.478], [7.736, 10.02, 21.565], [2.514, 7.199, 18.257], [4.235, 10.019, 21.568], [2.304, 3.473, 19.558], [2.484, 10.064, 23.525], [2.486, 0.934, 22.052], [0.737, 7.298, 21.762], [9.487, 0.935, 22.05], [5.987, 2.374, 23.576], [5.986, 4.815, 23.527], [7.718, 0.407, 18.076], [9.357, 5.934, 19.894], [7.737, 3.519, 23.152], [4.237, 2.047, 21.762], [2.593, 5.971, 19.922], [4.236, 7.296, 21.765], [7.735, 4.77, 21.568], [2.484, 4.814, 23.528], [7.509, 4.594, 19.344], [9.487, 6.184, 22.052], [7.845, 9.532, 19.534], [4.412, 0.354, 17.784], [5.874, 1.534, 16.054], [2.34, 2.117, 18.114], [4.233, 4.551, 19.432], [9.486, 4.813, 23.525], [2.529, 0.784, 19.82], [9.345, 1.779, 18.179], [5.987, 10.065, 23.524], [0.51, 4.441, 19.491], [3.231, 5.38, 15.696], [4.237, 3.519, 23.152], [4.288, 8.207, 17.669], [4.697, 3.934, 15.006], [6.956, 2.277, 13.503], [0.393, 3.8, 15.59], [7.6, 2.958, 17.674], [5.012, 8.005, 16.062], [6.764, 8.061, 16.052], [9.967, 7.303, 18.856], [4.406, 8.495, 11.782], [0.772, 0.711, 17.934], [7.825, 6.896, 16.754], [10.339, 7.967, 13.549], [8.454, 7.865, 18.094], [4.268, 2.897, 18.056], [1.2, 2.794, 14.015], [8.434, 10.581, 14.005], [4.455, 0.444, 16.027], [6.529, 3.309, 15.227], [9.961, 9.197, 15.956], [2.087, 1.306, 14.113], [7.214, 5.452, 17.462], [9.828, 10.657, 15.067], [2.241, 7.254, 16.182], [0.58, 5.963, 18.134]]}, "run_times": ["melt and quench of 2 cells with the learned potential PET-MAD, 64 runs (168 atoms): 3,401 to 5,595 s each on 4 vCPUs (AMD EPYC, Intel Xeon).", "r²SCAN relaxation, 128 runs (168 atoms): 415 to 2,333 s each on 16 vCPUs (AMD EPYC, Intel Xeon).", "HSE06 single point, 4 runs (168 atoms): 967 to 1,011 s each on 16 vCPUs (AMD EPYC)."]}